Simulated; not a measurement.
{"formula": "CuAlCr4Se8", "space_group": "F-43m", "property": "electronic permittivity and Born charges", "method": {"name": "HSE06 perturbation theory, with the ions held, on the structure from r²SCAN, in its magnetic order", "program": "dft", "known_error": "In our tests of HSE06 on 15 magnetic insulators, beside four in which it gave no value or didn't finish, the electronic permittivity was typically 6% from the measured one, and no crystal's mean error was much over 10%, except in two compounds of Eu, whose values were 20 and 51% too high."}, "notes": ["The indices and the reflectance, at normal incidence, hold well below the gap and above the vibrations, and the polarisability is by Clausius and Mossotti's relation.", "Tensors have x along a and y in the plane of a and b, and a Born tensor is that of the atom at its site's listed position, with a row for each direction of the field. An element's sites are numbered in the structure's order.", "The structure's stability wasn't tested in HSE06.", "The remaining notes are on the crystal's structure and ground state.", "r²SCAN can choose the wrong magnetic order, or give one to a crystal that really has none."], "caution": "Some of these results are doubtful; see the notes after them.", "structure": {"cell": {"a": 10.488}, "sites": [["Cu", "4a", 0, 0, 0], ["Al", "4c", 0.25, 0.25, 0.25], ["Cr", "16e", 0.6287, 0.6287, 0.6287], ["Se", "16e", 0.3827, 0.3827, 0.3827], ["Se", "16e", 0.8671, 0.8671, 0.8671]], "relaxed_in": "r²SCAN", "starting_structure": "a calculated one from the Materials Project"}, "values": {"electronic_permittivity": 9.3, "refractive_index": 3.05, "principal_refractive_indices": [3.049, 3.049, 3.049], "birefringence": 0.0, "reflectance_below_the_gap": 0.256, "electronic_polarisability_Å3_per_formula_unit": 50.6, "electronic_permittivity_tensor": [[9.3, 0, 0], [0, 9.3, 0], [0, 0, 9.3]], "born_charges_e": [{"site": "Cu", "mean": 0.68}, {"site": "Al", "mean": 2.94}, {"site": "Cr", "mean": 1.96, "tensor": [[1.96, 0.52, 0.52], [0.52, 1.96, 0.52], [0.52, 0.52, 1.96]]}, {"site": "Se1", "mean": -1.85, "tensor": [[-1.85, -0.28, -0.28], [-0.28, -1.85, -0.28], [-0.28, -0.28, -1.85]]}, {"site": "Se2", "mean": -1.02, "tensor": [[-1.02, 0.09, 0.09], [0.09, -1.02, 0.09], [0.09, 0.09, -1.02]]}]}, "ground_state": {"method": "r²SCAN", "program": "dft", "energy_above_hull_meV_per_atom": 0, "magnetic_order": "ferromagnetic"}, "notes_on_the_results": {"notes": ["The DFT code puts the error of ε∞ from its k-points at 0.12, or 1.3% of its mean, which is within the 5% that we allow.", "Where the gap without exact exchange is narrow or closed, as it is here, HSE06's electronic permittivity can be far off.", "The remaining notes are on the crystal's structure and ground state.", "The gap depends on the magnetic order: on the k-points of the final runs in r²SCAN, an order with opposed spins at +2.2 meV per Cr has a gap about 0.4 eV wider than the given order's.", "Without a U, the gap in r²SCAN of a compound with moments on an open d shell can be several times too narrow."]}, "run_times": {"this_property": ["HSE06 single point (14 atoms, 3×3×3 k-mesh, spin-polarised): 36 s on 16 vCPUs (AMD EPYC).", "HSE06 DFPT permittivity and Born charges with their ground state (14 atoms, 3×3×3 k-mesh, 6×6×6 k-mesh for the field's response in a reduced basis, 2×2×2 k-mesh for the exact exchange in that response, spin-polarised): 24 min on 32 vCPUs (AMD EPYC).", "Together these used 13 vCPU-hours."]}}